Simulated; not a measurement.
{"formula": "Rb3Bi2Cl6F3", "space_group": "P-3m1", "property": "electric field gradients and quadrupole couplings", "method": {"name": "r²SCAN+rVV10", "program": "dft", "known_error": "In our tests on 74 crystals, 83 quadrupole couplings of various elements lay typically 10% from the measured ones, and within 25% four times in five, though small ones can be far off."}, "notes": ["The gradients are for atoms at rest. Vzz is the tensor's principal value of largest size. A coupling is the size of eQVzz/h, for the isotope's tabulated quadrupole moment Q (Stone, IAEA, INDC(NDS)-0833, 2021, and for Bi arXiv:2503.19488). A site's number counts its element's sites in the structure's order. The gradients are calculated with harder PAW data than usual, which can change the gradients at elements other than Bi by about a tenth.", "Spin–orbit coupling is left out, which can move the gradients at and beside Bi. In our tests it moved some heavy elements' by next to nothing, and Bi's in Bi₂Se₃ by over half.", "The remaining notes are on the crystal's structure and ground state.", "Without spin–orbit coupling, the gap in r²SCAN+rVV10 of a compound of Pb, Bi or Po can be far wider than the real one, as it is in PbTe and Bi₂Te₃.", "With spin–orbit coupling a gap in r²SCAN+rVV10 is usually too narrow, so it needn't be nearer the real one than the gap without."], "structure": {"cell": {"a": 7.141, "c": 8.57}, "sites": [["Rb", "1a", 0, 0, 0], ["Rb", "2d", "1/3", "2/3", 0.3636], ["Bi", "2d", "1/3", "2/3", 0.8637], ["Cl", "6i", 0.1648, 0.8352, 0.6822], ["F", "3e", 0.5, 0, 0]], "relaxed_in": "r²SCAN+rVV10", "starting_structure": "a calculated one, made by putting other elements into a structure from the Materials Project or the Crystallography Open Database and relaxing it with the learned potential PET-OMat"}, "values": {"sites": {"Rb1": {"Vzz_1e21_V_per_m2": -5.58, "asymmetry": 0.0, "isotope": "87Rb", "quadrupole_coupling_size_MHz": 18.0, "highest_NQR_line_MHz": 9.01}, "Rb2": {"Vzz_1e21_V_per_m2": 2.18, "asymmetry": 0.0, "isotope": "87Rb", "quadrupole_coupling_size_MHz": 7.05, "highest_NQR_line_MHz": 3.52}, "Bi": {"Vzz_1e21_V_per_m2": -10.8, "asymmetry": 0.0, "Vzz_axis": "along c", "isotope": "209Bi", "quadrupole_coupling_size_MHz": 110, "highest_NQR_line_MHz": 18.4}, "Cl": {"Vzz_1e21_V_per_m2": 9.65, "asymmetry": 0.02, "isotope": "35Cl", "quadrupole_coupling_size_MHz": 19.1, "highest_NQR_line_MHz": 9.54}, "F": {"Vzz_1e21_V_per_m2": 6.54, "asymmetry": 0.07}}}, "ground_state": {"method": "r²SCAN+rVV10", "program": "dft", "energy_above_hull_meV_per_atom": 70, "magnetic_order": "none"}, "notes_on_the_results": {"notes": ["By Löwdin's projections, Bi's p orbital along the axis of Vzz holds 0.59 electrons, and the two across it 0.54 each on average. These counts move charge from anions to cations, so they compare only between sites with like neighbours, and to about 0.03 electron. In our tests an imbalance of under 0.2 electron followed the gradient poorly."]}, "run_times": {"this_property": ["r²SCAN+rVV10 single point with electric field gradients (14 atoms, 135 k-points, 800 eV cutoff): 73 s on 4 vCPUs (Intel Xeon).", "r²SCAN+rVV10 single point (14 atoms, 135 k-points): 31 s on 4 vCPUs (Intel Xeon).", "Together these used 6.9 vCPU-minutes."]}}